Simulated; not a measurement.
{"step": "CHCHCHC* → CCHCHC* + H*", "face": "Co(0001)", "about": "Part of a network of reactions for the thermal atomic layer deposition of Co on itself. The slab was cut from the crystal at rev-vdW-DF2's lattice (a = 2.478, c = 4.003 Å), and is 6.0 Å thick, with its lowest 50% of atoms held. It's a magnet in rev-vdW-DF2, with up to 1.7 μB on an atom, and the learned potentials that proposed its structures take no spin. In rev-vdW-DF2's tests of this slab with Cl, CO and an adatom, a finer k-mesh than the energies' moved an energy of adsorption by up to 0.02 eV (1.2%), a wider cell (where the site was the same) by 0.01 eV (0.7%), and more held layers by 0.02 eV (0.9%), where the percentages are of those energies' mean size. r²SCAN+rVV10 makes the clean slab a stronger magnet than rev-vdW-DF2 does (1.80 μB an atom against 1.67), and can stand apart on it: counted from CH₄ and H₂, it puts a C atom 0.67 eV higher, against at most 0.13 on the pure metals without spin.", "method": "Plane-wave PAW DFT in our DFT code. rev-vdW-DF2 made the structures and vibrations, from starts that learned potentials proposed, and r²SCAN+rVV10, optB88-vdW and RPBE are single points on those structures. optB88-vdW is close kin to rev-vdW-DF2, so their agreement shows little, and RPBE has no dispersion, so it binds large fragments too weakly. A star marks what is adsorbed. Each fragment is alone in its cell on a clean face, where a film that grows is crowded and rough. Energies are electronic, with no zero-point energy unless they say so. The slab is Co64, with its lowest 32 atoms held, in a cell of 0.85 nm² by 22.5 Å, with a dipole correction. Its k-mesh is 2×2 shifted for structures and 3×3 shifted for energies, which are extrapolated from a Gaussian smearing of 0.2 eV. Each energy had a search for lower electronic states. rev-vdW-DF2's also tested for a magnet, and the other methods have spin only where it found one. Wavenumbers are with the slab held still, so by the reduced mass the stretch of a bond to one of its atoms is too low, by up to about half where that atom is much the lighter. Reactants and products are each at their lowest found, and apart, from runs that aren't among those timed here. Atoms count as bonded within 1.22 times the sum of their covalent radii plus 0.1 Å, and hollows of different stacking aren't told apart.", "search": "The learned potential PET-MAD began 18 scans and 40 guesses with the bonds half made, and refined the lowest, which it also tried at 24 other places. Another learned potential climbed from 32 copies of the lowest tops. DFT tried 2 of the lowest paths, and a lower one may exist. Moves between sites and conformers are taken to be faster than the step. One calculator jumped between all these structures, which is the likely cause of any warning on its trajectory's energy.", "known_errors": ["Against 15 barriers of small molecules on Ru, Rh, Ir and NiAl, derived from measurements (three are those of functionals that match molecular beams, one of them RPBE), the mean absolute error was 0.41 eV (46% of the mean size) in rev-vdW-DF2, 0.50 (55%) in r²SCAN+rVV10, 0.35 (39%) in optB88-vdW and 0.16 (18%) in RPBE. On average rev-vdW-DF2 put the 7 from the gas 0.56 eV (77%) too low, the 5 splittings on the surface 0.29 eV (31%) too low and the 3 recombinations 0.28 eV (22%) too high. In rev-vdW-DF2, 29 differences between them of over 0.2 eV (0.87 on average) were 58% off, and 86% had the right sign. So rev-vdW-DF2 missed our pass mark (0.2 eV and 25%, with differences under 50% off and 85% right in sign). RPBE met it. Trends between faces are barely tested. No measured case had a halogen, a precursor or a large ligand, or was on Mo or a silicide.", "A random 162 steps were searched again on PET-MAD alone, about three times as hard and from another seed. In rev-vdW-DF2 its top was over 0.1 eV lower (about 14% of a typical barrier) in 24, and that much higher in 11. Only 10 of the lower ones were converged saddles that lead to the products, and those were at most 0.5 eV lower.", "As a test of the program alone, VASP made r²SCAN+rVV10 single points on the same structures for 1099 steps of smaller fragments without spin. Its barriers differed from our DFT code's by a mean 0.004 eV (0.6% of their mean size), and by at most 0.03."], "outcome": "The top is a saddle that was converged on DFT's forces, with a negative curvature along its mode. DFT relaxations from its two sides gave the structures before and after it. Those could stop at 0.05 eV/Å, so either may be a shelf and no true minimum.", "top_above_the_reactants_eV": {"rev-vdW-DF2": 0.42, "r²SCAN+rVV10": 0.59, "optB88-vdW": 0.45, "RPBE": 0.5, "range": "0.17 eV, 35% of their mean size (0.17 eV without RPBE)"}, "reaction_energy_eV": {"rev-vdW-DF2": -0.09, "r²SCAN+rVV10": 0.06, "optB88-vdW": -0.07, "RPBE": -0.03, "range": "0.15 eV, of values near zero (0.15 eV without RPBE)", "signs": "differ"}, "rates": {"about": "By transition-state theory, at kT/h over the highest in free energy of the top and the two sides, with no tunnelling, diffusion or count of equivalent paths. Where two fragments meet, a constant is per site, and is to be multiplied by both coverages. The adsorbate's atoms vibrate harmonically on a rigid slab, with imaginary modes and those under 50 cm⁻¹ raised to that, which understates the entropy of what is loosely bound.", "°C": [200, 300, 400], "forward": {"rev-vdW-DF2_zero_point_change_to_the_top_eV": -0.12, "rev-vdW-DF2_prefactor_over_the_top_at_300_°C_per_s": "1.4e+13", "log10_rate_constant_per_s": {"rev-vdW-DF2": [9.9, 10.5, 11.0], "r²SCAN+rVV10": [8.1, 9.0, 9.7], "optB88-vdW": [9.5, 10.2, 10.7], "RPBE": [9.1, 9.9, 10.4], "range": [1.8, 1.5, 1.3], "range_without_RPBE": [1.8, 1.5, 1.3]}}, "backward": {"rev-vdW-DF2_zero_point_change_to_the_top_eV": -0.04, "rev-vdW-DF2_prefactor_over_the_top_at_300_°C_per_s": "1.6e+13", "log10_rate_constant_per_s": {"rev-vdW-DF2": [8.1, 9.1, 9.7], "r²SCAN+rVV10": [7.9, 8.9, 9.6], "optB88-vdW": [7.9, 8.9, 9.6], "RPBE": [7.9, 8.9, 9.6], "range": [0.2, 0.2, 0.1], "range_without_RPBE": [0.2, 0.2, 0.1]}}}, "in_rev-vdW-DF2": {"apart": {"CHCHCHC*": "C to 3 Co (×2); C to 1 Co (×2)", "CCHCHC*": "C to 3 Co (×2); C to 1 Co (×2)", "H*": "H to 3 Co"}, "along_the_path": {"before": {"eV_against_the_top_on_the_structures_mesh": -0.41, "parting_C6–H7_Å": 1.14, "bonded": "C to 3 Co (×2); C to 1 Co (×2)"}, "top": {"eV_against_the_top_on_the_structures_mesh": 0.0, "parting_C6–H7_Å": 1.66, "bonded": "C to 3 Co (×2); C to 1 Co (×2); H to 1 Co"}, "after": {"eV_against_the_top_on_the_structures_mesh": -0.45, "parting_C6–H7_Å": 2.55, "bonded": "C to 3 Co (×2); C to 1 Co (×2); H to 3 Co"}}, "at_the_top": {"bonds_to_the_slab_Å": {"C1–Co(s)": [1.83, 1.91, 1.91], "C2–Co(s)": [2.22], "C4–Co(s)": [2.23], "C6–Co(s)": [1.81, 1.9, 1.95], "H7–Co(s)": [1.52]}, "own_bonds_Å": {"C1–C2": 1.42, "C2–H3": 1.09, "C2–C4": 1.46, "C4–H5": 1.09, "C4–C6": 1.42}, "bader_charge_e": -1.03, "bader_charges_e": {"C1": -0.51, "C2": -0.07, "H3": 0.07, "C4": -0.07, "H5": 0.06, "C6": -0.46, "H7": -0.06}, "work_function_eV": {"clean": 5.21, "with_it": 4.66}, "d_band_centre_of_the_bonded_atoms_when_clean_eV": -1.39, "moment_of_the_cell_μB": {"clean": 106.89, "with_it": 102.63}, "largest_move_of_a_slab_atom_Å": 0.11, "wavenumbers_cm-1": "767i 167 249 274 320 365 411 494 504 525 731 751 809 994 1128 1182 1265 1363 1837 3052 3066", "structure_Å": "C1 0.00 0.00 1.21; C2 0.56 0.93 2.12; H3 -0.01 1.50 2.86; C4 2.02 0.89 2.14; H5 2.60 1.42 2.90; C6 2.54 -0.05 1.23; H7 4.09 -0.53 1.57; Co(s) 0.03 1.51 0.04; Co(s) 1.27 -0.78 0.02; Co(s) -1.24 -0.72 0.08; Co(s) 2.49 1.50 0.05; Co(s) 3.78 -0.73 0.10"}}, "doubts": ["Some of these results are doubtful; see the notes after them."], "notes_on_the_results": {"doubts": ["CCHCHC* changes the cell's moment by -4.0 μB in rev-vdW-DF2, but by -1.8 in r²SCAN+rVV10, so their magnetic states may differ.", "The top changes the cell's moment by -4.3 μB in rev-vdW-DF2, but by -1.9 in r²SCAN+rVV10, so their magnetic states may differ."]}, "run_times": ["a search for a fragment's poses with the learned potential PET-MAD (71 atoms): 486 s on 16 vCPUs (AMD EPYC).", "a search for a step's saddles with the learned potential PET-MAD (71 atoms): 516 s on 16 vCPUs (AMD EPYC).", "rev-vdW-DF2 search for a saddle and its ends in our DFT code, with the learned potential PET-MAD choosing the steps (71 atoms): 878 s on 16 vCPUs (AMD EPYC).", "rev-vdW-DF2 relaxation of a slab in our DFT code (64 atoms): 82 s on 16 vCPUs (Intel Xeon).", "rev-vdW-DF2 single point on a slab in our DFT code, with a search for lower electronic states, 3 runs (64 to 71 atoms): 138 to 317 s each on 16 vCPUs (Intel Xeon).", "r²SCAN+rVV10 single point on a slab in our DFT code, with a search for lower electronic states, 2 runs (64 to 71 atoms): 241 to 439 s each on 16 vCPUs (AMD EPYC, Intel Xeon).", "optB88-vdW single point on a slab in our DFT code, with a search for lower electronic states, 2 runs (64 to 71 atoms): 188 to 277 s each on 16 vCPUs (AMD EPYC, Intel Xeon).", "RPBE single point on a slab in our DFT code, with a search for lower electronic states, 2 runs (64 to 71 atoms): 124 to 166 s each on 16 vCPUs (AMD EPYC).", "searches for saddles and their ends with a learned potential, and not DFT (71 atoms): 16 s on one shared H100.", "rev-vdW-DF2 force constants of an adsorbate by finite differences in our DFT code, 2 runs (71 atoms): 1,138 to 1,182 s each on 16 vCPUs (Intel Xeon)."]}